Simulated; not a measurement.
{"formula": "Cs3LaBi2Se6", "space_group": "C2/m", "property": "refractive index and optical absorption", "method": {"name": "r²SCAN+rVV10 by independent particles, moved to HSE06's gap, without excitons, local fields, phonons or spin–orbit coupling", "program": "dft", "known_error": "In our tests on 54 crystals with direct gaps over 1.2 eV, it missed the refractive index measured below the gap by 3% on average, while Abbe numbers were about a quarter too high, and absorption near the edge was often only half the measured."}, "notes": ["If p, d or f levels of Bi form a band edge, spin–orbit coupling mixes them, which can brighten a weak or forbidden transition, though not one that parity forbids. r²SCAN+rVV10 misplaces the f levels of La, so the transitions from or to them are unreliable.", "The onsets share the error of HSE06's gap. In our tests on 56 compounds of Tl, Pb or Bi, HSE06 without spin–orbit coupling missed the measured gap by 0.5 eV on average, and was usually too wide.", "Coordinates of k are in the reciprocal axes of the conventional cell.", "The remaining notes are on the crystal's structure and ground state.", "Without spin–orbit coupling, the gap in r²SCAN+rVV10 of a compound of Pb, Bi or Po can be far wider than the real one, as it is in PbTe and Bi₂Te₃.", "With spin–orbit coupling a gap in r²SCAN+rVV10 is usually too narrow, so it needn't be nearer the real one than the gap without."], "caution": "Some of these results are doubtful; see the notes after them.", "structure": {"cell": {"a": 7.548, "b": 13.078, "c": 8.703, "beta": 106.82}, "sites": [["Cs", "2a", 0, 0, 0], ["Cs", "4g", 0, 0.3338, 0], ["La", "2d", 0, 0.5, 0.5], ["Bi", "4h", 0, 0.1666, 0.5], ["Se", "4i", 0.2255, 0, 0.6937], ["Se", "8j", 0.234, 0.3305, 0.694]], "relaxed_in": "r²SCAN+rVV10", "starting_structure": "a calculated one from the Alexandria database"}, "values": {"refractive_index_at_long_wavelengths": 2.67, "electronic_permittivity": 7.13, "refractive_index_at_589_nm": 2.99, "refractive_index_at_589_nm_by_polarisation": {"perpendicular to the ab plane": 2.79, "along b": 3.08, "along a": 3.09}, "birefringence_at_long_wavelengths": 0.187, "birefringence_at_589_nm": 0.301, "abbe_number": null, "onset_of_direct_absorption_at_1_per_μm_eV": 2.94, "onset_above_band_gap_eV": 0.35, "onset_of_direct_absorption_at_10_per_μm_eV": 3.03, "direct_absorption_at_589_nm_per_μm": 0, "efficiency_of_an_ideal_solar_cell_0.5_μm_thick_by_direct_absorption_percent": 5.5}, "ground_state": {"method": "r²SCAN+rVV10", "program": "dft", "energy_above_hull_meV_per_atom": 0, "magnetic_order": "none"}, "notes_on_the_results": {"notes": ["Every transition is moved up by 0.29 eV, which makes the least direct gap 2.60 eV, as in HSE06. That is also its band gap, to within 0.02 eV.", "The transition across r²SCAN+rVV10's least direct gap, at the zone-boundary point k = (0, 0, 0.5), is forbidden or nearly so: its Kane energy 2|p|²/m is under 0.01 eV. The first transition at that point whose mean Kane energy is 1 eV or more lies 0.66 eV higher.", "Direct absorption that is under 1 per μm, but can still matter in a thick piece, begins at the least direct gap of 2.60 eV.", "The polarisations' onsets lie close together: their spread, from where one reaches 1 per μm to where all do, is 0.02 eV.", "Up to 10 eV, the mean ε₂, smoothed by 0.1 eV, has peaks of 18 at 3.7 eV, 5.8 at 6.6 eV and 2.6 at 8.7 eV.", "The mean index rises by 0.3353 from 656 to 486 nm, for an Abbe number of 5.9, which doesn't count, since the crystal absorbs at or near those wavelengths.", "Sunlight (AM1.5G) offers 5.2 mA/cm² above the band gap of 2.59 eV, of which a film 500 nm thick on a mirror, with no reflection at its front, absorbs 2.6. With only the radiative loss of a perfect absorber with that gap, a film's efficiency would be 5.5%.", "Spin–orbit coupling, which is left out, narrows the least direct gap by 0.59 eV, and may move the onsets by as much. The absorption at 589 nm could then be much stronger. A solar cell's efficiency could be far from this one."]}, "run_times": {"this_property": ["HSE06 single point with band energies (12 atoms, 3×3×3 k-mesh, bands at 7 k-points): 44 s on 16 vCPUs (Intel Xeon).", "r²SCAN+rVV10 single point with independent-particle optics (12 atoms, 45 k-points, 165 bands, k·p interpolation between the k-points): 1.9 min on 4 vCPUs (Intel Xeon).", "r²SCAN+rVV10 single point with independent-particle optics (12 atoms, 45 k-points, 1 k-point for the optics, 37 empty bands): 47 s on 4 vCPUs (Intel Xeon).", "Together these used 22 vCPU-minutes."]}}